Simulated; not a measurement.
{"formula": "Sr2FeOsO6", "space_group": "Fm-3m", "property": "magnetocrystalline anisotropy and orbital moments", "method": {"name": "r²SCAN with spin–orbit coupling, in the projected form, by second variation", "program": "dft", "known_error": "On insulators with first-row d³ or high-spin d⁵ ions in our tests, it missed the measured anisotropy by up to 0.35 meV per magnetic atom. On eight of those in the DFT code, second variation missed by up to 0.13 meV, which was half of that crystal's measured value, and gave the wrong sign for one with a tiny anisotropy. r²SCAN has no unique form for spins that can tilt. On 60 random magnets with small cells, in the DFT code but with older PAW data and coarser k-meshes, the spin–orbit part in its multicollinear form, which we trust less, differed from the projected form's by a median of 21%, and had the other sign for 6. In the projected form, second variation came within 10% of self-consistent runs for 56 of the 58 of those that had both."}, "notes": ["These values belong to the calculated collinear order, which may well not be the real one, and another order would have others.", "With so heavy an element, second variation can be a third off a self-consistent result.", "With 4d and 5d ions we have set three insulators against measurements, whose sizes are uncertain by a factor of two or three. For SrRu₂O₆ and NaOsO₃ r²SCAN gave the measured easy axis, but a smaller size, by up to about five times, or fifteen with canting left out. For (NH₄)₂ReF₆, with rubidium standing in for its ammonium, it gave about twice the size that a powder's susceptibility suggests, and the other sign.", "The anisotropy is for 0 K, and includes the dipolar energy. We haven't tested the orbital moments against measurements.", "The remaining notes are on the crystal's structure and ground state.", "A real form can lie above another if it is made at high pressure or temperature. DFT can also misrank two forms, as r²SCAN puts rutile above anatase, and hcp Co above bcc.", "The magnetic orders were compared without spin–orbit coupling, which is strong on Os, and can change which is lowest.", "r²SCAN+U can choose the wrong magnetic order, or give one to a crystal that really has none."], "caution": "The crystal's structure or ground state is in some doubt; see the notes after the results.", "structure": {"cell": {"a": 7.88}, "sites": [["Sr", "8c", 0.25, 0.25, 0.25], ["Fe", "4a", 0, 0, 0], ["Os", "4b", 0.5, 0.5, 0.5], ["O", "24e", 0.2531, 0, 0]], "relaxed_in": "r²SCAN+U (U = 2.5 eV on Fe)", "starting_structure": "a calculated one from the Materials Project"}, "values": {"anisotropy_constant_MJ_per_m3": 8.75, "anisotropy_energy_meV_per_magnetic_atom": 3.3, "easy_axis": "c", "direction_is_clear_of_the_known_error": true, "orbital_moments_μB": {"spins along c": {"Fe": 0.046, "Os": -0.099, "O": -0.011}, "spins along a": {"Fe": 0.028, "Os": -0.081, "O": 0.017}}}, "ground_state": {"method": "r²SCAN+U", "program": "dft", "energy_above_hull_meV_per_atom": 8, "magnetic_order": "antiferromagnetic"}, "notes_on_the_results": {"notes": ["In the calculated order, spins are opposed in 2/3 of the Fe–Os pairs at 3.94 Å and in 2/3 of the Fe–Fe pairs at 5.57 Å. The real crystal's pattern can be another.", "Spin–orbit coupling is added to the collinear state by second variation. In r²SCAN the spin moments within atomic spheres are Fe ±3.84; Os ±1.21; O ±0.20 and 0.00 μB. This calculation leaves out the U, so its moments and gap differ from the ground state's. The magnetic atoms are taken to be those of Fe and Os. Without spin–orbit coupling, and on a rough k-mesh, the gap is about 0.5 eV.", "The easy axis is c. Spins at right angles to it, along a, cost 3.34 meV per magnetic atom more, so K = 8.75 MJ/m³. The order has less symmetry than the crystal, and this is for the domain whose spins are reversed by the shortest step along [011] and kept by that along [110].", "In meV per magnetic atom, the energy along a less that along c is made of +3.29 from spin–orbit coupling in second variation and +0.05 from the dipolar fields between the atoms (without a sample's shape). Half the change in each element's spin–orbit energy is Sr +0.00, Fe −0.04, Os +2.77, O −0.02. That splits what two elements cause together equally between them, and would add up to the first part if second order were exact.", "Orbital moments are means over a site's atoms, projected on orthogonalised (Löwdin) atomic orbitals, in second variation, and positive where parallel to the atom's spin.", "The dipolar part is summed over the spin density of the run without spin–orbit coupling. It leaves out each atom's field on itself, taking an atom to be all the points that lie nearest to it.", "In its projected form, r²SCAN sees the spin density only along the direction that is being tested, so a tilt of the spins away from that direction has no exchange field.", "The finest k-mesh has 512 points, with a smearing of 0.05 eV. The directions are compared by their free energies at that smearing. The PAW data and the cutoff, of 594 eV, are the defaults of the DFT code.", "The remaining notes are on the crystal's structure and ground state.", "The crystal lies 8 meV per atom above another structure of this formula, one from our own calculations in space group I4/m.", "In its magnetic order, a distortion strains the crystal by up to 0.8%, which is averaged out in the structure that is given.", "The crystal has moments on Os, which has no U, and in our tests on such compounds the gap in r²SCAN+U was typically a third of HSE06's."]}, "run_times": {"this_property": ["r²SCAN single point (20 atoms, 64 k-points, spin-polarised): 11 s on 4 vCPUs (Intel Xeon).", "NumPy and SciPy, dipolar sum over the spin density: 6 s on 4 vCPUs (Intel Xeon).", "r²SCAN single point with force-theorem magnetic anisotropy, continued from the converged state, 2 runs (20 atoms, 64 k-points, spin-polarised): 49 s and 2.0 min (512-point k-mesh for the non-self-consistent bands) on 4 vCPUs (Intel Xeon).", "Together these used 13 vCPU-minutes."]}}